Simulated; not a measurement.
{"formula": "ZnS", "space_group": "P3m1", "property": "Bader charges", "method": {"name": "r²SCAN, with Bader's analysis of the density", "program": "our DFT code", "known_error": "In our tests on over 100 crystals, our DFT code's and VASP's mean charges of an element differed by 0.01 e in the median, and by about 0.3 e at most, in perchlorates, where our DFT code's match a calculation with all the electrons."}, "notes": ["A Bader charge is not an oxidation state: in a salt it's usually smaller, and in an alloy it also counts how the atoms share the space.", "Our own script averages the atoms' charges, and gives any maximum of the density on a bond between two like atoms of a non-metal or metalloid to those atoms.", "The remaining notes are on the crystal's structure and ground state.", "The gap in r²SCAN is typically 20 to 30% too narrow, by our tests."], "structure": {"cell": {"a": 3.81, "c": 43.598}, "sites": [["Zn", "1a", 0, 0, 0], ["Zn", "1a", 0, 0, 0.143], ["Zn", "1a", 0, 0, 0.3572], ["Zn", "1a", 0, 0, 0.5714], ["Zn", "1a", 0, 0, 0.7143], ["Zn", "1b", "1/3", "2/3", 0.0715], ["Zn", "1b", "1/3", "2/3", 0.2857], ["Zn", "1b", "1/3", "2/3", 0.4287], ["Zn", "1b", "1/3", "2/3", 0.6428], ["Zn", "1b", "1/3", "2/3", 0.8572], ["Zn", "1c", "2/3", "1/3", 0.2143], ["Zn", "1c", "2/3", "1/3", 0.5], ["Zn", "1c", "2/3", "1/3", 0.7857], ["Zn", "1c", "2/3", "1/3", 0.9286], ["S", "1a", 0, 0, 0.0535], ["S", "1a", 0, 0, 0.1965], ["S", "1a", 0, 0, 0.4108], ["S", "1a", 0, 0, 0.6249], ["S", "1a", 0, 0, 0.7678], ["S", "1b", "1/3", "2/3", 0.1251], ["S", "1b", "1/3", "2/3", 0.3392], ["S", "1b", "1/3", "2/3", 0.4822], ["S", "1b", "1/3", "2/3", 0.6965], ["S", "1b", "1/3", "2/3", 0.9108], ["S", "1c", "2/3", "1/3", 0.2679], ["S", "1c", "2/3", "1/3", 0.5535], ["S", "1c", "2/3", "1/3", 0.8392], ["S", "1c", "2/3", "1/3", 0.9822]], "relaxed_in": "r²SCAN", "starting_structure": "a calculated one from the Materials Project"}, "values": {"mean_charges_e": {"Zn": 0.97, "S": -0.97}, "mean_basin_volumes_Å3": {"Zn": 13.1, "S": 26.0}}, "ground_state": {"method": "r²SCAN", "program": "our DFT code", "energy_above_hull_meV_per_atom": 0, "magnetic_order": "none"}, "run_times": {"this_property": ["Our DFT code, r²SCAN single point with Bader charges (28 atoms, 100 k-points): 19 s on 16 vCPUs (AMD EPYC)."]}}